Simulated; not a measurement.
{"material": "amorphous Sb₂₃Ge₁₀Se₆₇", "nominal_atomic_percent": {"Ge": 10.0, "Sb": 23.0, "Se": 67.0}, "how_its_cells_were_made": "A learned potential (a NEP) cooled 6 melts of about 100 atoms (starting temperature 1200 K) at 0.7 K/ps, under 0.3 GPa, and another, PET-MAD, annealed them. VASP, in r²SCAN+rVV10 without spin, then relaxed each glass's atoms and volume at 0 K. The melts were cooled under a load, which was chosen to bring six trial glasses near their measured densities. So fast a quench leaves more disorder than a real glass has, and the composition may really crystallise or unmix.", "cell": "Number 4 of 6. One cell's values scatter about the glass's.", "atoms_in_the_cell": {"Ge": 10, "Sb": 24, "Se": 69}, "structure": {"method": "A learned potential's quench, last relaxed in r²SCAN+rVV10 by our DFT code.", "cubic_cell_side_angstrom": 14.476, "positions_angstrom": {"Ge": [[13.59, 1.7, 4.83], [2.65, 0.78, 4.98], [4.36, 6.13, 4.08], [9.09, 9.44, 11.38], [9.55, 4.69, 2.38], [4.48, 10.73, 8.96], [13.41, 12.21, 10.88], [7.86, 5.34, 5.61], [13.09, 10.73, 4.09], [12.07, 3.94, 10.93]], "Sb": [[13.76, 0.61, 1.54], [3.0, 7.24, 1.25], [2.43, 1.6, 8.98], [9.16, 12.64, 4.68], [5.93, 9.91, 5.85], [7.76, 6.16, 9.02], [5.02, 14.11, 1.44], [4.37, 4.72, 7.68], [9.71, 9.08, 2.93], [1.91, 10.45, 3.17], [2.77, 12.4, 13.45], [1.05, 3.05, 12.09], [6.0, 9.7, 12.95], [12.14, 0.57, 12.67], [12.13, 7.45, 9.46], [8.93, 11.84, 14.37], [1.19, 9.92, 9.16], [9.85, 6.13, 13.75], [5.55, 14.12, 7.7], [11.93, 12.68, 7.86], [3.99, 5.45, 12.02], [8.4, 1.6, 0.66], [5.33, 1.83, 12.39], [14.43, 7.49, 6.15]], "Se": [[5.02, 1.83, 9.1], [13.05, 5.48, 12.54], [0.87, 7.37, 8.58], [3.34, 6.64, 6.14], [10.3, 3.16, 12.46], [4.98, 6.97, 14.0], [6.19, 4.6, 4.08], [11.13, 12.69, 10.51], [11.95, 7.9, 6.91], [0.16, 3.02, 6.66], [13.27, 2.05, 10.33], [12.18, 8.58, 3.63], [7.65, 7.72, 12.16], [4.97, 11.8, 2.82], [3.12, 13.79, 6.74], [6.28, 4.18, 11.82], [3.48, 10.28, 6.86], [2.3, 4.27, 9.29], [11.3, 0.13, 0.8], [0.58, 6.76, 12.01], [10.43, 11.41, 2.0], [13.71, 2.34, 13.95], [3.09, 4.95, 2.42], [6.75, 10.38, 8.3], [7.68, 0.6, 11.8], [2.34, 3.1, 5.5], [2.47, 14.27, 0.74], [11.15, 8.3, 0.1], [0.32, 10.34, 5.69], [9.01, 2.15, 10.67], [5.79, 2.21, 0.58], [13.3, 4.89, 6.34], [7.74, 3.96, 7.54], [10.82, 10.06, 13.0], [7.93, 5.7, 0.99], [9.01, 13.02, 7.33], [11.34, 1.42, 5.5], [5.2, 6.62, 9.28], [7.82, 7.41, 6.72], [13.62, 2.89, 2.82], [4.85, 8.19, 2.99], [11.96, 12.68, 4.79], [7.7, 13.84, 1.78], [5.32, 13.07, 13.42], [0.78, 7.56, 14.18], [9.07, 10.14, 5.34], [0.5, 14.24, 4.57], [11.05, 5.03, 9.13], [13.87, 13.06, 13.03], [3.35, 10.5, 0.72], [6.86, 1.15, 5.73], [4.19, 12.85, 9.89], [1.03, 8.04, 2.79], [11.49, 5.04, 1.07], [13.94, 9.89, 11.11], [9.97, 9.0, 9.25], [8.93, 2.52, 3.03], [6.13, 12.44, 4.89], [4.33, 1.36, 3.44], [14.23, 11.48, 2.13], [7.38, 9.98, 0.68], [9.95, 5.68, 4.5], [12.03, 0.83, 7.69], [3.34, 9.4, 10.62], [7.64, 11.29, 11.43], [14.47, 13.07, 8.98], [2.96, 3.73, 13.77], [2.09, 0.78, 11.45], [8.6, 0.93, 7.3]]}}, "density": {"method": "The volume that VASP's r²SCAN+rVV10 gave after the learned potential's quench.", "known_error": "It was about 4% under the measured density in 32 chalcogenide glasses and films.", "g_per_cm3": 4.98}, "thermal_conductivity": {"method": "Calculated by the harmonic theory of Allen and Feldman, in r²SCAN+rVV10 without spin, by our plane-wave PAW DFT code. That relaxed the cell's atoms again at its volume, to 0.003 eV/Å, and found its force constants by perturbation theory, at 300 eV and Γ. They were interpolated to 4×4×4 wavevectors. The long-ranged forces of the Born charges are left out in this cell, where the filled and empty levels at that k-point, which may be a defect's, lie within 0.5 eV, and the levels there are smeared by 0.05 eV. A mode's diffusivity sums its couplings to the others by the heat flux, and we gave that sum's delta function a Gaussian's standard deviation of 0.35 meV, which is four spacings of the lower half of the modes. The modes have Bose–Einstein statistics, and the structure is frozen at every temperature. Anharmonicity, the long free paths of sound waves, any electrons' heat and a film's interfaces are left out.", "known_error": "It usually reads low, and it failed its check on changes. For about 35 chalcogenide glasses and films at room temperature, it gave a median of about 0.75 of the measured value, and 0.6 to 1.15 for eight in ten. Most bulk selenides read about 0.7, as did Ge₂Sb₂Te₅, the best-measured film, while one laboratory's films and two Te-rich glasses mostly read high. It followed the changes among bulk Ge–Ga–Se glasses, but among like tellurides it did worse than assuming none. Other temperatures are unchecked, and many such glasses soften or crystallise below 600 K.", "cautions": ["Some of these results are doubtful; see the notes after them."], "at_300_k_w_per_m_k": 0.162, "along_x_y_and_z_at_300_k_w_per_m_k": [0.171, 0.15, 0.165], "by_temperature_w_per_m_k": {"100 K": 0.148, "150 K": 0.156, "200 K": 0.16, "250 K": 0.161, "300 K": 0.162, "400 K": 0.163, "500 K": 0.164, "600 K": 0.164}, "notes_on_the_results": {"cautions": ["In this cell, some interpolated modes away from Γ are imaginary, and are left out."]}}, "run_times": ["r²SCAN+rVV10 relaxation, perturbation theory and Allen–Feldman sums in our DFT code (103 atoms): 1,036 s on 16 vCPUs (AMD EPYC)."]}